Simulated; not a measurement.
{"formula": "Ba3Ga4Sn4", "space_group": "Immm", "property": "relaxed structure and formation energy", "method": {"name": "r²SCAN", "program": "dft", "known_error": "On alloys and other crystals with few anions or none in our tests, it missed measured formation enthalpies by 0.05 eV per atom and volumes by 1.5% on average. Its competing phases and elements may have used any of our builds. Put on one zero, their energies agreed within 0.13 meV per atom in nine of ten, but about one magnetic run in fifty ended in another state."}, "notes": ["A learned potential took the relaxation's first steps, and DFT finished it. No distortion of lower symmetry was looked for, except any that an order of spins or orbitals brings, so the crystal may be unstable against one.", "The values with spin–orbit coupling rest on a further run, with no atom moved. All the others leave it out.", "The hull is built from a list of measured and predicted phases of these elements, in the same method. Most of those were relaxed by a learned potential and then loosely by DFT, which in a few left the potential's cell as it was.", "The states at the Fermi level are averaged over about 0.1 eV.", "A label such as Ba1 counts that element's sites, in the structure's order.", "The formation energy is relative to bcc Ba, α-Ga and grey Sn.", "Our list of phases has no other structure of this formula, so none was compared.", "r²SCAN puts grey tin, the reference for Sn, about 0.1 eV per atom too far below white tin, the metal (against the real difference in Mehl et al., arXiv:2010.07168). So a metal's formation energy can be about 0.1 eV too high for each Sn atom, as our fit to measured intermetallics also finds, with a wide scatter. That changes its energy above the hull only where elemental Sn is a competing phase."], "structure": {"cell": {"a": 4.675, "b": 5.267, "c": 26.599}, "sites": [["Ba", "2a", 0, 0, 0], ["Ba", "4j", 0.5, 0, 0.1445], ["Ga", "4i", 0, 0, 0.4543], ["Ga", "4j", 0.5, 0, 0.302], ["Sn", "4i", 0, 0, 0.2474], ["Sn", "4j", 0.5, 0, 0.4033]], "relaxed_in": "r²SCAN", "before_relaxation": {"source": "a calculated one from the Alexandria database", "space_group": "Immm", "cell": {"a": 4.705, "b": 5.238, "c": 27.195}, "sites": [["Ba", "2a", 0, 0, 0], ["Ba", "4j", 0.5, 0, 0.1438], ["Ga", "4i", 0, 0, 0.4545], ["Ga", "4j", 0.5, 0, 0.3036], ["Sn", "4i", 0, 0, 0.2468], ["Sn", "4j", 0.5, 0, 0.4039]]}}, "values": {"formation_energy_eV_per_atom": -0.552, "energy_above_hull_meV_per_atom": 59, "cohesive_energy_eV_per_atom": 3.33, "band_gap_eV": 0.0, "states_at_fermi_level_per_eV_per_atom": 0.33, "unenhanced_sommerfeld_coefficient_mJ_per_K2_per_mol_of_atoms": 0.77, "density_g_per_cm3": 5.91, "volume_Å3_per_atom": 29.77, "magnetic_order": "none", "formation_energy_with_spin_orbit_eV_per_atom": -0.552, "band_gap_with_spin_orbit_eV": 0.0, "states_at_fermi_level_with_spin_orbit_per_eV_per_atom": 0.32, "dimensions_of_bonding": 3, "is_polar": false, "nearest_neighbours_Å": {"Ga–Ga": 2.43, "Ga–Sn": 2.69, "Ba–Sn": 3.6}, "neighbours": {"Ba1": "4 Sn at 3.68 Å, 8 Ga at 3.72 Å and 4 Ba at 4.50 Å", "Ba2": "8 Sn (2 at 3.60, 4 at 3.74 and 2 at 3.90 Å), 7 Ga (2 at 3.72, 4 at 3.80 and 1 at 4.19 Å) and 2 Ba at 4.50 Å", "Ga1": "1 Ga at 2.43 Å, 2 Sn at 2.70 Å and 6 Ba at 3.72 Å", "Ga2": "5 Sn (1 at 2.69, 2 at 2.75 and 2 at 2.94 Å) and 4 Ba at 3.80 Å", "Sn1": "4 Ga (2 at 2.75 and 2 at 2.94 Å), 4 Sn at 3.52 Å and 4 Ba (2 at 3.60 and 2 at 3.90 Å)", "Sn2": "3 Ga (1 at 2.69 and 2 at 2.70 Å) and 6 Ba (2 at 3.68 and 4 at 3.74 Å)"}, "lowest_mixture_of_other_formulas": [{"formula": "BaSn2", "space_group": "P-3m1", "share_of_atoms": 0.545, "formation_energy_eV_per_atom": -0.696, "structure_is_from": "the Materials Project"}, {"formula": "BaGa4", "space_group": "I4/mmm", "share_of_atoms": 0.455, "formation_energy_eV_per_atom": -0.509, "structure_is_from": "the Materials Project"}], "energy_above_that_mixture_meV_per_atom": 59}, "notes_on_the_results": {"notes": ["No moments survive from a start with parallel spins."]}, "run_times": {"relaxation_and_ground_state": ["The learned potential PET-MAD, first guess at the structure, which DFT may not use (11 atoms): 11 s on 4 vCPUs (AMD EPYC).", "r²SCAN single point, 3 runs (11 atoms): from 12 s (96 k-points, light settings) to 20 s (96 k-points, spin-polarised, light settings) on 4 vCPUs (AMD EPYC), summing to 48 s.", "r²SCAN single point (11 atoms, 288 k-points): 11 s on 16 vCPUs (AMD EPYC).", "r²SCAN relaxation, 2 runs (11 atoms): 19 s (128 k-points, 5 steps) and 35 s (288 k-points, 6 steps) on 16 vCPUs (AMD EPYC).", "r²SCAN single point with band energies (11 atoms, 144 k-points, bands at 156 k-points): 21 s on 16 vCPUs (AMD EPYC).", "r²SCAN single point with density of states (11 atoms, 64 k-points, 512-point k-mesh for the density of states): 14 s on 16 vCPUs (AMD EPYC).", "r²SCAN+SOC single point with density of states (11 atoms, 64 k-points, 512-point k-mesh for the density of states): 35 s on 16 vCPUs (AMD EPYC).", "Together these used 40 vCPU-minutes."]}}